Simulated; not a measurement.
{"formula": "NbCrSi4", "space_group": "C2/m", "property": "orbital make-up of the electronic states", "method": {"name": "r²SCAN, with Löwdin's projections of the states", "program": "our DFT code", "known_error": "In our tests on 61 crystals, our DFT code and VASP agreed within 0.05 eV on a centre and 1 point on a share nine times in ten, but another choice of orbitals often changes a share by 10 to 60% of itself, and typically moves a centre by 0.1 eV, or by 0.3 for an early metal's d and 0.7 for a metal's p."}, "notes": ["Our DFT code projects the states on free atoms' orbitals, made orthogonal by Löwdin's method, and our own script averages over energy, so counts and shares are approximate.", "A shell's centre is the mean energy of the middle 80% of its filled states, over all its element's atoms, and its marks are the means around their 10% and 90% points. Its count includes its share of the bonds, so a formally empty shell has one too.", "Energies are from the Fermi level, and states are counted down to −17 eV. A shell may have gaps between its marks, so its centre is a mean and needn't be a level. Weight in a distant band can pull a mark far out, and the centre too.", "Densities of states are of both spins, and are converged to about 5%, except beside narrow peaks and in dips. Those at the Fermi level are averaged over about 0.1 eV, so beside a steep edge they take in its tail.", "The rest of the states lies in shells that aren't named, such as most elements' outer s, or in no orbital, as between the atoms. Most metals' empty p shells aren't projected on, so their neighbours' counts and shares take in part of that weight.", "The remaining notes are on the crystal's structure and ground state.", "r²SCAN puts the magnetic metals Cr, Fe and Co too low in energy beside many of their compounds, so one that has been made can seem unstable, most of all where that element is among its competing phases."], "structure": {"cell": {"a": 8.457, "b": 3.145, "c": 6.406, "beta": 111.85}, "sites": [["Nb", "2a", 0, 0, 0], ["Cr", "2c", 0, 0, 0.5], ["Si", "4i", 0.336, 0, 0.655], ["Si", "4i", 0.3372, 0, 0.1869]], "relaxed_in": "r²SCAN", "starting_structure": "a calculated one from the Alexandria database"}, "values": {"filled_shells": {"Nb 4d": {"electrons_per_atom": 4.7, "centre_eV": -2.66, "lower_mark_eV": -7.5, "upper_mark_eV": -0.6}, "Cr 3d": {"electrons_per_atom": 5.5, "centre_eV": -1.95, "lower_mark_eV": -5.6, "upper_mark_eV": -0.6}, "Si 3p": {"electrons_per_atom": 2.7, "centre_eV": -4.35, "lower_mark_eV": -9.6, "upper_mark_eV": -1.3}}, "states_at_the_fermi_level_per_eV_per_atom": 0.33, "mean_states_per_eV_per_atom_in_ranges_from_the_fermi_level": {"−1.5 to 0 eV": 0.62, "−0.3 to 0 eV": 0.33, "0 to 0.3 eV": 0.33, "0 to 1.5 eV": 0.29}, "shares_at_the_fermi_level_percent": {"Cr 3d": 41, "Nb 4d": 37, "Si 3p": 16, "the rest": 5}, "states_at_the_fermi_level_per_eV_per_atom_of_its_element": {"Nb 4d": 0.74, "Cr 3d": 0.81, "Si 3p": 0.081}}, "ground_state": {"method": "r²SCAN", "program": "our DFT code", "energy_above_hull_meV_per_atom": 113, "magnetic_order": "none"}, "notes_on_the_results": {"notes": ["Within 1.5 eV of the Fermi level the density of states, per eV and atom and averaged over about 0.1 eV, is highest (1.35) at the lower end of that range. Within 1.5 eV of the Fermi level it is lowest (0.13) at +0.50 eV."]}, "run_times": {"this_property": ["Our DFT code, r²SCAN single point with density of states (6 atoms, 864 k-points, 5,324-point k-mesh for the density of states): 27 s on 16 vCPUs (Intel Xeon)."]}}